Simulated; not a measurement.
{"formula": "Sc2Ni3Pd3", "space_group": "Pmmm", "property": "relaxed structure and formation energy", "method": {"name": "r²SCAN", "program": "dft", "known_error": "On magnetic metals in our tests, it missed measured formation enthalpies by 0.08 eV per atom and volumes by 2% on average. Its competing phases and elements may have used any of our builds. Put on one zero, their energies agreed within 0.13 meV per atom in nine of ten, but about one magnetic run in fifty ended in another state."}, "notes": ["A learned potential took the relaxation's first steps, and DFT finished it. No distortion of lower symmetry was looked for, except any that an order of spins or orbitals brings, so the crystal may be unstable against one.", "The hull is built from a list of measured and predicted phases of these elements, in the same method. Most of those were relaxed by a learned potential and then loosely by DFT, which in a few left the potential's cell as it was.", "In our tests the cohesive energies of 22 transition metals missed by 0.4 eV per atom on average, and a compound carries its elements' errors in proportion.", "The states at the Fermi level are averaged over about 0.1 eV.", "A label such as Ni1 counts that element's sites, in the structure's order.", "The formation energy is relative to hcp Sc (ferromagnetic in r²SCAN, unlike the real metal; the moments lower that metal by about 40 meV per Sc atom), ferromagnetic fcc Ni and fcc Pd (ferromagnetic in r²SCAN, unlike the real metal; the moments lower that metal by about 10 meV per Pd atom).", "Our list of phases has no other structure of this formula, so none was compared."], "caution": "Some of these results are doubtful; see the notes after them.", "structure": {"cell": {"a": 3.863, "b": 3.869, "c": 7.553}, "sites": [["Sc", "2q", 0, 0, 0.2453], ["Ni", "1e", 0, 0.5, 0], ["Ni", "2t", 0.5, 0.5, 0.2415], ["Pd", "1b", 0.5, 0, 0], ["Pd", "1d", 0.5, 0, 0.5], ["Pd", "1g", 0, 0.5, 0.5]], "relaxed_in": "r²SCAN", "before_relaxation": {"source": "a calculated one from the Alexandria database", "space_group": "Pmmm", "cell": {"a": 3.901, "b": 3.905, "c": 7.649}, "sites": [["Sc", "2q", 0, 0, 0.2449], ["Ni", "1e", 0, 0.5, 0], ["Ni", "2t", 0.5, 0.5, 0.2418], ["Pd", "1b", 0.5, 0, 0], ["Pd", "1d", 0.5, 0, 0.5], ["Pd", "1g", 0, 0.5, 0.5]]}}, "values": {"formation_energy_eV_per_atom": -0.582, "energy_above_hull_meV_per_atom": 53, "cohesive_energy_eV_per_atom": 4.87, "band_gap_eV": 0.0, "states_at_fermi_level_per_eV_per_atom": 0.78, "unenhanced_sommerfeld_coefficient_mJ_per_K2_per_mol_of_atoms": 1.85, "density_g_per_cm3": 8.61, "volume_Å3_per_atom": 14.11, "magnetic_order": "ferromagnetic", "kind_of_order_is_decided_in_this_method": true, "net_moment_μB_per_formula_unit": 0.97, "dimensions_of_bonding": 3, "is_polar": false, "nearest_neighbours_Å": {"Ni–Ni": 2.66, "Ni–Pd": 2.66, "Sc–Pd": 2.68}, "neighbours": {"Sc": "6 Pd (2 at 2.68 and 4 at 2.73 Å) and 6 Ni (2 at 2.68 and 4 at 2.73 Å) [cuboctahedron]", "Ni1": "4 Ni at 2.66 Å, 4 Sc at 2.68 Å and 4 Pd at 2.73 Å [cuboctahedron]", "Ni2": "2 Ni at 2.66 Å, 6 Pd (2 at 2.66 and 4 at 2.75 Å) and 4 Sc at 2.73 Å [cuboctahedron]", "Pd1": "8 Ni (4 at 2.66 and 4 at 2.73 Å) and 4 Sc at 2.68 Å [cuboctahedron]", "Pd2": "4 Sc at 2.73 Å, 4 Pd at 2.73 Å and 4 Ni at 2.75 Å [cuboctahedron]", "Pd3": "4 Sc at 2.73 Å, 4 Pd at 2.73 Å and 4 Ni at 2.75 Å [cuboctahedron]"}, "shortest_distances_of_other_pairs_Å": {"Sc–Sc": 3.71}, "lowest_mixture_of_other_formulas": [{"formula": "Sc2Pd5", "space_group": "Pnma", "share_of_atoms": 0.525, "formation_energy_eV_per_atom": -0.899, "structure_is_by_analogy": true}, {"formula": "ScNi4", "space_group": "C2/m", "share_of_atoms": 0.375, "formation_energy_eV_per_atom": -0.329, "structure_is_by_analogy": true}, {"formula": "ScNi3", "space_group": "R-3m", "share_of_atoms": 0.1, "formation_energy_eV_per_atom": -0.401, "structure_is_by_analogy": true}], "energy_above_that_mixture_meV_per_atom": 53}, "notes_on_the_results": {"notes": ["DFT often gives a metal weak moments that the real one lacks, so this one's may not be real."]}, "run_times": {"relaxation_and_ground_state": ["The learned potential PET-OMat, first guess at the structure, which DFT may not use (8 atoms): 9 s on 4 vCPUs (AMD EPYC).", "r²SCAN single point, 7 runs (8 atoms): from 7 s (392 k-points, light settings) to 19 s (392 k-points, spin-polarised, light settings) on 4 vCPUs (AMD EPYC), summing to 98 s.", "r²SCAN single point, 6 runs (spin-polarised): from 14 s (8 atoms, 800 k-points) to 34 s (16 atoms, 400 k-points) on 16 vCPUs, summing to 2.0 min.", "r²SCAN relaxation (8 atoms, 392 k-points, spin-polarised, 5 steps): 15 s on 16 vCPUs (AMD EPYC).", "r²SCAN single point, 11 runs (16 atoms, 192 k-points, spin-polarised, light settings): 19 s to 2.1 min each on 16 vCPUs, summing to 10 min.", "r²SCAN single point with band energies (8 atoms, 800 k-points, bands at 304 k-points, spin-polarised): 17 s on 16 vCPUs (AMD EPYC).", "Together these used 3.5 vCPU-hours."]}}